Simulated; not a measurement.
{"formula": "ZnPaCl6", "space_group": "C2/m", "property": "refractive index and optical absorption", "method": {"name": "r²SCAN+rVV10 by independent particles, moved to HSE06's gap, without excitons, local fields, phonons or spin–orbit coupling", "program": "dft", "known_error": "We have no test on magnets, and in our tests on 54 other crystals with direct gaps over 1.2 eV, it missed the refractive index measured below the gap by 3% on average."}, "notes": ["Spin–orbit coupling, which is left out, splits a partly filled f shell, and may change the gap and this spectrum markedly.", "The onsets share the error of HSE06's gap. We have no test on such magnets, and in our tests on four magnetic dioxides of actinides HSE06 missed the measured gap by 0.3 eV on average.", "Coordinates of k are in the reciprocal axes of the conventional cell.", "The remaining notes are on the crystal's structure and ground state.", "Few compounds of Pa have been made, so a missing competing phase is likelier than usual.", "A partly filled 5f shell has several states in r²SCAN, and a calculation can end in one that is up to 0.1 eV per atom above the lowest, with another gap and another ranking of the magnetic orders.", "r²SCAN puts the filled 5f levels of protactinium too high and the empty ones too low, so the real gap may be much wider than r²SCAN's, as it was by 1.5 to 2 eV in our tests of three dioxides.", "With spin–orbit coupling a gap in r²SCAN+rVV10 is usually too narrow, so it needn't be nearer the real one than the gap without.", "r²SCAN+rVV10 can choose the wrong magnetic order, or give one to a crystal that really has none."], "caution": "Some of these results are doubtful; see the notes after them.", "structure": {"cell": {"a": 6.351, "b": 10.916, "c": 6.331, "beta": 107.86}, "sites": [["Zn", "2a", 0, 0, 0], ["Pa", "2d", 0, 0.5, 0.5], ["Cl", "4i", 0.2486, 0, 0.7603], ["Cl", "8j", 0.2259, 0.1598, 0.2336]], "relaxed_in": "r²SCAN+rVV10", "starting_structure": "a calculated one from the Alexandria database"}, "values": {"refractive_index_at_long_wavelengths": 1.82, "electronic_permittivity": 3.29, "refractive_index_at_589_nm": 1.84, "refractive_index_at_589_nm_by_polarisation": {"along b": 1.8, "at 39° from c": 1.86, "at 22° from a": 1.87}, "birefringence_at_long_wavelengths": 0.062, "birefringence_at_589_nm": 0.069, "abbe_number": 39, "onset_of_direct_absorption_at_1_per_μm_eV": 4.6, "onset_above_band_gap_eV": 1.59, "onset_of_direct_absorption_at_10_per_μm_eV": 6.12, "direct_absorption_at_589_nm_per_μm": 0, "efficiency_of_an_ideal_solar_cell_0.5_μm_thick_by_direct_absorption_percent": 0.7}, "ground_state": {"method": "r²SCAN+rVV10", "program": "dft", "energy_above_hull_meV_per_atom": 71, "magnetic_order": "ferromagnetic", "kind_of_order_is_decided_in_this_method": false}, "notes_on_the_results": {"notes": ["Every transition is moved up by 1.92 eV, which makes the least direct gap 3.02 eV, as in HSE06. That is also its band gap, to within 0.02 eV.", "The transition across r²SCAN+rVV10's least direct gap, at a point near k = (0.28, 0, −0.25), is forbidden or nearly so: its Kane energy 2|p|²/m is under 0.01 eV. No transition at that point up to 3.0 eV higher has a mean Kane energy of 1 eV.", "Direct absorption that is under 1 per μm, but can still matter in a thick piece, begins at the least direct gap of 3.02 eV.", "Some polarisation reaches 1 per μm at 3.98 eV, and at 4.74 eV all of them do, a spread of 0.75 eV. The first polarisation lies at 34° from c and the last at 33° from a, 71° apart. In between, the strongest absorption falls back to 1.1 per μm, at 4.42 eV.", "Up to 10 eV, the mean ε₂, smoothed by 0.1 eV, has peaks of 0.31 at 5.0 eV, 2.3 at 6.6 eV and 5.4 at 8.6 eV.", "Sunlight (AM1.5G) offers 1.8 mA/cm² above the band gap of 3.01 eV, of which a film 500 nm thick on a mirror, with no reflection at its front, absorbs 0.3. With only the radiative loss of a perfect absorber with that gap, a film's efficiency would be 0.7%. That is as uncertain as the absorption near the edge.", "The shift exceeds the gap that it corrects, so the strength of the absorption near the edge is uncertain. Where that absorption is strong, the index is uncertain too, even at long wavelengths. In a magnet one shift for all transitions is crude, and those within an ion's own shell, which colour many such crystals, are missing. Local fields would lower the index and the absorption most for light polarised perpendicular to its layers. In our tests on four layered semiconductors, that index less the one within the layers was 0.2 to 0.6 too high, so a large birefringence may be half the real one, and a small one many times too small or of the wrong sign. With Pa, spin–orbit coupling could lower the edge by anything from almost nothing to about 1.2 eV, and no value from this spectrum is corrected for that. If p, d or f levels of Pa form a band edge, spin–orbit coupling mixes them, which can brighten a weak or forbidden transition, though not one that parity forbids, and can shrink the spread between polarisations. r²SCAN+rVV10 misplaces the f levels of Pa, so the transitions from or to them are unreliable.", "The remaining notes are on the crystal's structure and ground state.", "The ground state's moments on protactinium are the spins alone, without the orbital moments that spin–orbit coupling brings. The real moments on protactinium, and their order, may be quite different, or they may vanish.", "The magnetic order is undecided, since the lowest states are too close to rank with confidence.", "The gap depends on the order: in r²SCAN+rVV10 and on the same k-points, another state, with opposed spins and no net moment, has a gap that is 0.09 eV wider."]}, "run_times": {"this_property": ["HSE06 single point with band energies, 2 runs (8 atoms, 36 k-points, bands at 4 k-points, spin-polarised): 86 s to 1.7 min each on 16 vCPUs (Intel Xeon).", "PBEsol+U single point, 2 runs (8 atoms, 18 k-points, spin-polarised): 8 to 12 s each on 4 vCPUs (Intel Xeon).", "PBEsol+U search for the lowest filling of the orbitals (8 atoms, 18 k-points, spin-polarised, light settings): 25 s on 4 vCPUs (Intel Xeon).", "r²SCAN+rVV10 single point with independent-particle optics, 2 runs (8 atoms, 192 k-points, spin-polarised): 40 s (1 k-point for the optics, 25 empty bands) and 3.2 min (51 empty bands, k·p interpolation between the k-points) on 16 vCPUs (Intel Xeon).", "Together these used 1.9 vCPU-hours."]}}